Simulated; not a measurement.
{"formula": "ThNF", "space_group": "R-3m", "property": "self-trapping of a carrier as a small polaron", "of": {"carrier": "hole"}, "method": {"name": "r²SCAN supercell at one k-point, searched from several distortions in PBEsol, with the carrier's self-interaction avoided by taking its energy from an orbital of the distorted, neutral cell and its forces from a run with a twentieth of it", "program": "VASP 6.6.1, with our DFT code for the permittivities", "known_error": "In 34 cases in oxides and halides, of which only three were free holes, it agreed with measurement on whether a carrier traps itself."}, "notes": ["A starting distortion around a single atom was calculated for N, Th and F.", "The values leave out spin–orbit coupling.", "The remaining notes are on the crystal's structure and ground state.", "The gap in r²SCAN is typically 20 to 30% too narrow, by our tests."], "structure": {"cell": {"a": 4.008, "c": 20.323}, "sites": [["Th", "6c", 0, 0, 0.2387], ["N", "6c", 0, 0, 0.1223], ["F", "6c", 0, 0, 0.3681]], "relaxed_in": "r²SCAN", "starting_structure": "a calculated one from the Materials Project"}, "values": {"trapping_energy_eV": 0.0}, "ground_state": {"method": "r²SCAN", "program": "our DFT code", "energy_above_hull_meV_per_atom": 0, "magnetic_order": "none"}, "notes_on_the_results": {"notes": ["The supercell has 66 atoms, and its images lie 10.6 Å apart. In that cell, at one mean-value k-point, away from Γ, VASP relaxed four starting distortions with PBEsol, in which none bound the hole, and then the likeliest of them with r²SCAN. In r²SCAN, at that k-point, the undistorted cell's highest filled orbital is 67% on N and 33% on Th, counting only what lies within spheres about the atoms.", "No self-trapped hole was found. From the likeliest starting structure it spread too far to count as localised in both functionals, even when the forces that it exerts on the atoms were artificially increased. So the trapping energy is given as 0. A large polaron, wider than the cell, isn't ruled out."]}, "run_times": {"this_property": ["Our DFT code, r²SCAN single point (6 atoms, 108 k-points): 3 s on 4 vCPUs (AMD EPYC).", "Our DFT code, r²SCAN DFPT Γ-point phonons, permittivity and Born charges with their ground state (6 atoms, 196 k-points, further k-points of its own for the field's response): 20 s on 16 vCPUs (Intel Xeon).", "pydefect, finite-size charge corrections, 2 runs: 2 to 3 s each on 4 vCPUs (AMD EPYC)."]}}